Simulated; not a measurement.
{"step": "Si–H + H′₂ → Si–H′ + HH′", "site": "a dangling bond on Si, backed by three Si (a model of the Pb1 centre)", "place": "1.0 Å into the Si from interface 2, Si(001) under Si₄O₅N₂", "stack": "Si₄O₅N₂ on Si(001)", "series": ["a molecule that takes the H off one passivated site (at H122, a dangling bond on Si, backed by three Si (a model of the Pb1 centre)) in a stack of Si₄O₅N₂ on Si(001), by the molecule", "the step X–H + H′₂ → X–H′ + HH′ (X is the site's own atom), at the dangling bonds in a stack of Si₄O₅N₂ on Si(001)"], "model": "The clean cell has 236 atoms and is 11.5 × 11.5 Å in the plane. It repeats 18 Å of Si and 11 Å of amorphous Si₄O₅N₂, with no vacuum. In the plane the Si has r²SCAN's lattice constant (a = 5.444 Å). The film is one small, fully bonded network of about 2.4 g/cm³, which stands in for the glass. The channel's atoms with one, two and three bonds to O or N number 4, 4 and 1 at interface 1, and 4, 5 and 3 at interface 2. The cell is one of 48 networks that were annealed by switching bonds under a model of springs, with six H atoms on chosen sorts of site. The learned potential PET-MAD relaxed the lowest, and r²SCAN chose among eight for a low energy, a clean gap, a small field in the channel and a usual density. The cell was aged until 47 anneals and pushes with PET-MAD proposed nothing that r²SCAN put 0.01 eV lower. r²SCAN then relaxed its atoms and its period. A real interface has many local structures, and this is only one.", "method": "Plane-wave PAW DFT in our DFT code, with waves that fade out about a cutoff of 510 eV and end at 561, the one k-point (¼, ¼, ¼) and 0.01 eV of Gaussian smearing. A model of springs sketched routes for this step, with its possible partners and the sides from which they meet. PET-MAD and another learned potential followed those, and proposed 2 routes. The meta-GGA r²SCAN took a single point at each one's top, and relaxed the ends of the lowest 1, with all atoms free in a fixed lattice. It ran a climbing-image nudged elastic band of five inner images on 1 of them. The screened hybrid HSE06 then relaxed that route's ends and band again. The values in the double range-separated hybrid HISS are single points on HSE06's structures. The values in r²SCAN+rVV10 and the GGA RPBE are single points on r²SCAN's structures. The periodic images of each stage's fitted dipole are removed by this study's own model of layered dielectrics. Every functional's start, top and end were solved with a search for lower electronic states. This is one step at one site of one model, and another mechanism can be lower. The energies have no vibrations, tunnelling or temperature.", "known_errors": "Against 10 measured activation energies of H₂'s reaction with dangling bonds and of the H's loss, with zero-point terms, HSE06 was 0.35 eV off on average (16% of their size). That missed our marks, but beat predicting no change between like cases. The others' mean misses were: HISS 0.36 eV (17%), r²SCAN 0.39 eV (18%). At the Si and Ge of a channel, its barriers counted from H₂ in the gas were on average 0.33 eV too low (21%), and its energies to free an H atom 0.48 eV too high (18%). Some of the measured barriers count from H₂ dissolved in the oxide, which could move that first error by 0.1 eV (6%) either way. Those are all in Si, SiGe, SiC or SiO₂, and no other material's, passivant's or step's energy was checked. In 162 cases drawn at random, a wider search from another seed found a top over 0.1 eV lower in r²SCAN for 11, by up to 1.05 eV (65% of its barrier). In 124 cases, VASP's r²SCAN barrier on the same structures differed by 0.01 eV on average (0.9%).", "notes": ["In r²SCAN the program warned that an end may lie above its minimum, which would make the barrier from it too low."], "conventions": "The reaction energy is the end's less the start's. Each is this route's own local minimum, with the reactants or the products side by side, and their lowest form can lie well under it. Atoms keep their numbers in the clean stack, but for added ones and the site's own H, which follow those, and z runs across the layers. Each near atom is given in one periodic image, so a bond may cross the cell's edge. An IAO charge is an atom's charge in our DFT code's intrinsic atomic orbitals.", "bonds_in_HSE06": {"broken": ["Si2–H237", "H238–H239"], "formed": ["Si2–H238", "H237–H239"]}, "barrier_eV": {"HSE06": 3.29, "HISS": 3.61, "r²SCAN": 3.23, "r²SCAN+rVV10": 3.19, "RPBE": 3.03}, "reverse_barrier_eV": {"HSE06": 3.29, "HISS": 3.61, "r²SCAN": 3.23, "r²SCAN+rVV10": 3.19, "RPBE": 3.04}, "reaction_energy_eV": {"HSE06": 0.0, "HISS": 0.0, "r²SCAN": 0.0, "r²SCAN+rVV10": 0.0, "RPBE": 0.0}, "eV over the neutral passivated site alone and H₂ in the gas": {"start": {"HSE06": 0.5, "HISS": 0.44, "r²SCAN": 0.44, "r²SCAN+rVV10": 0.33, "RPBE": 0.78}, "top": {"HSE06": 3.79, "HISS": 4.05, "r²SCAN": 3.66, "r²SCAN+rVV10": 3.53, "RPBE": 3.82}, "end": {"HSE06": 0.5, "HISS": 0.44, "r²SCAN": 0.44, "r²SCAN+rVV10": 0.33, "RPBE": 0.78}}, "agreement_of_the_functionals": {"spread_of_the_barrier": "0.58 eV, or 18% of HSE06's barrier", "all_give_the_reaction_energy_one_sign": true}, "paths": {"HSE06": {"distance_along_it_angstrom": [0.0, 0.3, 1.16, 1.91, 2.57, 3.61, 4.38], "uncorrected_energy_eV": [0.0, 0.01, 0.28, 1.34, 3.29, 0.21, 0.0], "lengths_angstrom": {"Si2–H237": [1.47, 1.47, 1.46, 1.51, 1.99, 2.48, 3.03], "Si2–H238": [3.03, 2.93, 2.8, 2.53, 2.17, 1.47, 1.47], "H237–H239": [2.43, 2.58, 2.17, 1.57, 0.99, 0.74, 0.74], "H238–H239": [0.74, 0.74, 0.74, 0.75, 1.02, 2.1, 2.43]}}, "r²SCAN": {"distance_along_it_angstrom": [0.0, 1.14, 2.22, 3.86, 5.42, 6.36, 7.07], "uncorrected_energy_eV": [0.0, 0.45, 3.23, 0.0, 0.06, 0.04, 0.0], "lengths_angstrom": {"Si2–H237": [1.47, 1.46, 1.96, 3.04, 4.1, 3.37, 3.04], "Si2–H238": [3.04, 2.68, 2.14, 1.47, 1.47, 1.47, 1.47], "H237–H239": [2.43, 2.0, 1.03, 0.74, 0.74, 0.74, 0.74], "H238–H239": [0.74, 0.74, 1.06, 2.44, 3.22, 2.77, 2.43]}}}, "hydrogen's_vibrations_in_r²SCAN": {"moving_atoms_with_all_others_held": ["H237", "H238", "H239"], "harmonic_modes_per_cm": {"start": [261, 339, 452, 525, 648, 689, 725, 2300, 4455], "top": ["2349i", 379, 423, 571, 696, 923, 975, 1680, 3116], "end": [252, 339, 451, 520, 649, 688, 725, 2300, 4458]}, "zero_point_energy_to_add_eV": {"barrier": {"H": -0.101, "D": -0.071}, "reverse_barrier": {"H": -0.1, "D": -0.071}, "reaction_energy": {"H": -0.001, "D": 0.0}}}, "rates": {"about": "Estimates as (kT/h) exp(−barrier/kT), with any zero-point term above, and with no entropy or tunnelling. They are for atoms that already lie as at that end, so the supply of a reactant isn't in them. A barrier under 0.15 eV has none, nor has a path with no top between its ends, or an end that is held or that lies over a dip. The isotope ratio is from the harmonic partition functions of the modes above. An error of 0.1 eV is a factor of 18 at 125 °C, and of 6 at 400 °C.", "forward at 125 °C": {"log10_per_second": {"HSE06": -27.4, "HISS": -31.5, "r²SCAN": -26.7, "r²SCAN+rVV10": -26.2, "RPBE": -24.2}, "spread_in_decades": 7.3, "rate_over_that_with_D_for_every_moving_H": 3.3}, "forward at 400 °C": {"log10_per_second": {"HSE06": -10.7, "HISS": -13.1, "r²SCAN": -10.3, "r²SCAN+rVV10": -10.0, "RPBE": -8.8}, "spread_in_decades": 4.3, "rate_over_that_with_D_for_every_moving_H": 2.3}, "reverse at 125 °C": {"log10_per_second": {"HSE06": -27.5, "HISS": -31.5, "r²SCAN": -26.7, "r²SCAN+rVV10": -26.2, "RPBE": -24.3}, "spread_in_decades": 7.2, "rate_over_that_with_D_for_every_moving_H": 3.3}, "reverse at 400 °C": {"log10_per_second": {"HSE06": -10.7, "HISS": -13.1, "r²SCAN": -10.3, "r²SCAN+rVV10": -10.0, "RPBE": -8.9}, "spread_in_decades": 4.2, "rate_over_that_with_D_for_every_moving_H": 2.3}}, "electrons_in_HSE06": {"gap of Si, eV": 1.13, "start": {"iao_charges": {"H237": -0.07, "H238": -0.01, "H239": 0.01, "Si2": 0.04}}, "top": {"iao_charges": {"H237": 0.19, "H238": 0.24, "H239": 0.04, "Si2": -0.35}, "localised orbitals over the valence edge of Si": [{"eV": -0.09, "spin": "both", "filling": 1.0, "largest_shares": {"Si2": 0.24, "H239": 0.11, "H238": 0.08, "H237": 0.06}}]}, "end": {"iao_charges": {"H237": -0.01, "H238": -0.07, "H239": 0.01, "Si2": 0.04}}}, "ends_in_HSE06": {"start": [{"atom": "H237", "bonds_angstrom": {"Si2": 1.466}}, {"atom": "H238", "bonds_angstrom": {"H239": 0.739}}, {"atom": "H239", "bonds_angstrom": {"H238": 0.739}}, {"atom": "Si2", "bonds_angstrom": {"H237": 1.466, "Si3": 2.326, "Si11": 2.33, "Si10": 2.333}, "bond_angles_degrees": [100.6, 105.7, 107.4, 113.1, 113.5, 115.0]}], "end": [{"atom": "H237", "bonds_angstrom": {"H239": 0.74}}, {"atom": "H238", "bonds_angstrom": {"Si2": 1.466}}, {"atom": "H239", "bonds_angstrom": {"H237": 0.74}}, {"atom": "Si2", "bonds_angstrom": {"H238": 1.466, "Si3": 2.326, "Si11": 2.33, "Si10": 2.333}, "bond_angles_degrees": [100.6, 105.7, 107.4, 113.1, 113.5, 115.0]}]}, "near_atoms_in_HSE06_angstrom": {"start": {"H239": [0.29, 0.4, -0.04], "H237": [0.25, -1.92, 0.67], "H238": [-0.34, 0.09, 0.17], "O195": [2.0, 0.34, -1.31], "O214": [-1.67, -1.2, -1.25], "O219": [-1.19, 1.93, 1.4], "O208": [0.84, -1.97, -1.67], "Si166": [1.22, -0.56, -2.38], "Si4": [0.31, 1.82, 2.13], "O230": [1.76, 1.79, 1.32], "N138": [-0.1, 0.42, -2.8], "Si2": [0.75, -2.02, 2.04], "Si164": [-1.64, -0.3, -2.59], "O233": [-2.17, -2.25, 1.1], "Si172": [-2.09, -2.56, -0.49], "Si10": [0.27, -0.15, 3.34], "O232": [3.34, -1.15, 0.34], "Si184": [3.47, 0.05, -0.72], "Si159": [0.36, -3.5, -1.92], "Si3": [3.05, -2.03, 1.65], "N133": [-0.99, -3.81, -0.89], "Si11": [0.28, -4.07, 3.05], "O121": [3.63, -3.54, 1.59]}, "top, those over 0.1 Å from the start": {"H239": [0.0, 0.0, 0.0], "H237": [0.04, -0.54, 0.83], "H238": [0.27, -0.97, 0.11], "O219": [-1.14, 1.8, 1.32], "Si2": [0.7, -2.07, 1.93]}, "end, those over 0.1 Å from the start": {"H237": [-0.34, 0.1, 0.17], "H238": [0.24, -1.92, 0.67]}}, "run_times": ["r²SCAN relaxation in our DFT code (236 atoms): 60 s on 16 vCPUs (AMD EPYC).", "r²SCAN single point with a search for lower states in our DFT code (236 atoms): 93 s on 16 vCPUs (AMD EPYC).", "sketches of the reaction's routes from a model of springs: 3 s on 2 vCPUs (Intel Xeon).", "searches for saddles and their ends with a learned potential, and not DFT (238 atoms): 17 s on one shared H100.", "r²SCAN single point in our DFT code, 2 runs (238 atoms): 40 to 99 s each on 16 vCPUs (Intel Xeon).", "r²SCAN relaxation of a reaction's end in our DFT code, 3 runs (238 atoms): 60 to 192 s each on 16 vCPUs (AMD EPYC, Intel Xeon).", "search of the reaction's routes with the learned potential PET-MAD (238 atoms): 570 s on 16 vCPUs (AMD EPYC).", "r²SCAN relaxation of a reaction's end in our DFT code (238 atoms): 10 s on one H100.", "r²SCAN elastic band in our DFT code (238 atoms): 4,032 s on 16 vCPUs (Intel Xeon).", "r²SCAN single point with a search for lower states in our DFT code, 3 runs (238 atoms): 11 to 14 s each on one H100.", "HSE06 relaxation in our DFT code (236 atoms): 245 s on 16 vCPUs (AMD EPYC).", "HSE06 single point with a search for lower states in our DFT code (236 atoms): 29 s on one H200.", "HSE06 relaxation of a reaction's end in our DFT code, 2 runs (238 atoms): 13 s each on one H100.", "HSE06 elastic band in our DFT code (238 atoms): 118 s on one H100.", "HSE06 single point with a search for lower states in our DFT code, 3 runs (238 atoms): 30 to 39 s each on one H100.", "HISS single point with a search for lower states in our DFT code, 3 runs (238 atoms): 44 to 60 s each on one H100.", "HISS single point with a search for lower states in our DFT code (236 atoms): 48 s on one H200.", "RPBE single point with a search for lower states in our DFT code, 3 runs (238 atoms): 10 to 13 s each on one H100.", "RPBE single point with a search for lower states in our DFT code (236 atoms): 75 s on 16 vCPUs (AMD EPYC).", "r²SCAN+rVV10 single point with a search for lower states in our DFT code, 3 runs (238 atoms): 14 to 18 s each on one H100.", "r²SCAN+rVV10 single point with a search for lower states in our DFT code (236 atoms): 316 s on 16 vCPUs (Intel Xeon).", "r²SCAN displacements of hydrogen in our DFT code, 3 runs (238 atoms): 355 to 770 s each on 16 vCPUs (AMD EPYC, Intel Xeon)."]}